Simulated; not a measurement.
{"formula": "Ca2Pt3CuGa4", "space_group": "P-4m2", "property": "orbital make-up of the electronic states", "method": {"name": "r²SCAN, with Löwdin's projections of the states", "program": "our DFT code", "known_error": "In our tests on 61 crystals, our DFT code and VASP agreed within 0.05 eV on a centre and 1 point on a share nine times in ten, but another choice of orbitals often changes a share by 10 to 60% of itself, and typically moves a centre by 0.1 eV, or by 0.3 for an early metal's d and 0.7 for a metal's p."}, "notes": ["Our DFT code projects the states on free atoms' orbitals, made orthogonal by Löwdin's method, and our own script averages over energy, so counts and shares are approximate.", "A shell's centre is the mean energy of the middle 80% of its filled states, over all its element's atoms, and its marks are the means around their 10% and 90% points. Its count includes its share of the bonds, so a formally empty shell has one too.", "Energies are from the Fermi level, and states are counted down to −12 eV, or −17 for Ga 4s and Ga 4p. A shell may have gaps between its marks, so its centre is a mean and needn't be a level. Weight in a distant band can pull a mark far out, and the centre too.", "Densities of states are of both spins, and are converged to about 5%, except beside narrow peaks and in dips. Those at the Fermi level are averaged over about 0.1 eV, so beside a steep edge they take in its tail.", "The rest of the states lies in shells that aren't named, such as most elements' outer s, or in no orbital, as between the atoms. Most metals' empty p shells aren't projected on, so their neighbours' counts and shares take in part of that weight.", "The empty d shell of Ca is projected on for the shares, and not for the counts.", "The d shell of Ca is wide enough to take in part of the neighbours' states, so its weight at the Fermi level can be too high.", "These states are calculated without spin–orbit coupling, which would split Pt 5d."], "values": {"filled_shells": {"Pt 5d": {"electrons_per_atom": 9.1, "centre_eV": -3.69, "lower_mark_eV": -5.2, "upper_mark_eV": -2.2}, "Cu 3d": {"electrons_per_atom": 9.7, "centre_eV": -3.22, "lower_mark_eV": -4.2, "upper_mark_eV": -2.5}, "Ga 4s": {"electrons_per_atom": 1.3, "centre_eV": -6.8, "lower_mark_eV": -9.3, "upper_mark_eV": -1.5}, "Ga 4p": {"electrons_per_atom": 2.4, "centre_eV": -3.37, "lower_mark_eV": -6.8, "upper_mark_eV": -0.5}}, "states_at_the_fermi_level_per_eV_per_atom": 0.46, "mean_states_per_eV_per_atom_in_ranges_from_the_fermi_level": {"−1.5 to 0 eV": 0.38, "−0.3 to 0 eV": 0.43, "0 to 0.3 eV": 0.49, "0 to 1.5 eV": 0.41}, "shares_at_the_fermi_level_percent": {"Ga 4p": 44, "Pt 5d": 19, "Ca 3d": 18, "Ga 4s": 6, "Cu 3d": 3, "the rest": 10}, "states_at_the_fermi_level_per_eV_per_atom_of_its_element": {"Ca 3d": 0.4, "Pt 5d": 0.3, "Cu 3d": 0.12, "Ga 4s": 0.068, "Ga 4p": 0.51}}, "structure": {"cell": {"a": 4.218, "c": 10.414}, "sites": [["Ca", "2g", 0, 0.5, 0.2469], ["Pt", "1a", 0, 0, 0], ["Pt", "2g", 0, 0.5, 0.6357], ["Cu", "1b", 0.5, 0.5, 0], ["Ga", "1c", 0.5, 0.5, 0.5], ["Ga", "1d", 0, 0, 0.5], ["Ga", "2g", 0, 0.5, 0.874]], "relaxed_in": "r²SCAN", "starting_structure": "a calculated one from the Alexandria database"}, "ground_state": {"method": "r²SCAN", "program": "our DFT code", "energy_above_hull_meV_per_atom": 13, "magnetic_order": "none"}, "notes_on_the_results": {"notes": ["Within 1.5 eV of the Fermi level the density of states, per eV and atom and averaged over about 0.1 eV, is highest (0.51) at +0.30 eV. Within 1.5 eV of the Fermi level it is lowest (0.31) at −1.35 eV."]}, "run_times": {"this_property": ["Our DFT code, r²SCAN single point with density of states, 2 runs (10 atoms, 324 k-points, 1,792-point k-mesh for the density of states): 28 to 34 s each on 16 vCPUs (AMD EPYC).", "Of these, the runs added for the analysis of the shells (methods run: r²SCAN) used 9.1 vCPU-minutes.", "Of these, the runs added for the analysis of the Fermi level (methods run: r²SCAN) used 7.5 vCPU-minutes.", "A calculation may also rest on runs that weren't added for it."]}}